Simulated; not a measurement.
{"formula": "C4H7N3O2", "space_group": "P2_1/c", "property": "refractive index and optical absorption", "method": {"name": "r²SCAN+rVV10 by independent particles, moved to HSE06's gap, without excitons, local fields, phonons or spin–orbit coupling", "program": "dft", "known_error": "In our tests on three crystals of molecules or rare-gas atoms the refractive index was 6 to 9% too high, partly because their relaxed cells are denser than the measured ones."}, "notes": ["Local fields, which are strong in a molecule or a molecular ion, would lower the index most along its bonds, and can halve the birefringence, though they hardly changed a carbonate's.", "The onsets rest on HSE06's gap, which is too narrow in such crystals, and leave out excitons, which lower a real edge and so take back much of that error, or reverse it. In our two tests, that gap lay 0.3 and 0.4 eV above the measured edge of absorption.", "Coordinates of k are in the reciprocal axes of the conventional cell.", "The remaining notes are on the crystal's structure and ground state.", "In a crystal of molecules, the gap in r²SCAN+rVV10 was typically 35 to 45% narrower than by G₀W₀ in our tests."], "structure": {"cell": {"a": 7.592, "b": 9.762, "c": 7.33, "beta": 102.23}, "sites": [["C", "4e", 0.0024, 0.1223, 0.24], ["C", "4e", 0.2389, 0.2408, 0.1568], ["C", "4e", 0.2453, -0.002, 0.1624], ["C", "4e", 0.3257, 0.1158, 0.1273], ["H", "4e", 0.0264, 0.5904, 0.7464], ["H", "4e", 0.2547, 0.0507, 0.6593], ["H", "4e", 0.2704, 0.6757, 0.0512], ["H", "4e", 0.2832, 0.7354, 0.3797], ["H", "4e", 0.3004, 0.6021, 0.6446], ["H", "4e", 0.4328, 0.1397, 0.5881], ["H", "4e", 0.4503, 0.1163, 0.0787], ["O", "4e", 0.1504, 0.6173, 0.2176], ["O", "4e", 0.3559, 0.7097, 0.9797], ["N", "4e", 0.079, 0.2416, 0.2094], ["N", "4e", 0.0877, 0.0007, 0.2207], ["N", "4e", 0.314, 0.1397, 0.6316]], "relaxed_in": "r²SCAN+rVV10", "starting_structure": "a measured one from the Crystallography Open Database"}, "values": {"refractive_index_at_long_wavelengths": 1.74, "electronic_permittivity": 3.04, "refractive_index_at_589_nm": 1.78, "refractive_index_at_589_nm_by_polarisation": {"at 30° from c": 1.49, "at 18° from a": 1.91, "along b": 1.92}, "birefringence_at_long_wavelengths": 0.381, "birefringence_at_589_nm": 0.429, "abbe_number": 25, "onset_of_direct_absorption_at_1_per_μm_eV": 4.85, "onset_above_band_gap_eV": 0.07, "onset_of_direct_absorption_at_10_per_μm_eV": 4.87, "direct_absorption_at_589_nm_per_μm": 0, "efficiency_of_an_ideal_solar_cell_0.5_μm_thick_by_direct_absorption_percent": 0.0}, "ground_state": {"method": "r²SCAN+rVV10", "program": "dft", "energy_above_hull_meV_per_atom": 94, "magnetic_order": "none"}, "notes_on_the_results": {"notes": ["Every transition is moved up by 0.87 eV, which makes the least direct gap 4.85 eV, as in HSE06. The band gap in HSE06 is 4.78 eV, and without phonons nothing is absorbed between the two.", "The transition across r²SCAN+rVV10's least direct gap, at a point near k = (0.26, 0, 0.07), is weak: its Kane energy 2|p|²/m is 0.95 eV, as a mean over polarisations. The first transition at that point whose mean Kane energy is 1 eV or more lies 0.35 eV higher. But absorption is strong just above that gap, so the transition across the least direct gap doesn't describe the edge.", "Some polarisation reaches 1 per μm at 4.85 eV, and at 5.00 eV all of them do, a spread of 0.15 eV. The first polarisation lies along b and the last nearly perpendicular to the ab plane, 90° apart.", "Up to 12 eV, the mean ε₂, smoothed by 0.1 eV, has 5 peaks, of which the lowest in energy and the most prominent are 5.0 at 5.2 eV, 2.8 at 5.9 eV, 4.3 at 6.6 eV and 1.5 at 8.0 eV.", "The remaining notes are on the crystal's structure and ground state.", "Its volume ends 5% smaller than in the measured structure from which it began. The calculation leaves out thermal and zero-point expansion."]}, "run_times": {"this_property": ["HSE06 single point with band energies (64 atoms, 12 k-points, bands at 7 k-points): 23 s on 16 vCPUs (AMD EPYC).", "r²SCAN+rVV10 single point with independent-particle optics (64 atoms, 36 k-points, 18-point k-mesh for the optics, 240 bands, k·p interpolation between the k-points): 34 s on 16 vCPUs (AMD EPYC).", "r²SCAN+rVV10 single point with independent-particle optics (64 atoms, 36 k-points, 1 k-point for the optics, 92 empty bands): 18 s on 16 vCPUs (AMD EPYC).", "Together these used 20 vCPU-minutes."]}}